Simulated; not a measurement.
{"formula": "Ag3Ga6Al", "space_group": "P-3m1", "property": "electric field gradients and quadrupole couplings", "method": {"name": "r²SCAN", "program": "dft", "known_error": "In our tests on 74 crystals, 83 quadrupole couplings of various elements lay typically 10% from the measured ones, and within 25% four times in five, though small ones can be far off."}, "notes": ["The gradients are for atoms at rest. Vzz is the tensor's principal value of largest size. A coupling is the size of eQVzz/h, for the isotope's tabulated quadrupole moment Q (Stone, IAEA, INDC(NDS)-0833, 2021). A site's number counts its element's sites in the structure's order."], "values": {"sites": {"Ag1": {"Vzz_1e21_V_per_m2": -2.79, "asymmetry": 0.0}, "Ag2": {"Vzz_1e21_V_per_m2": -2.44, "asymmetry": 0.0}, "Ga1": {"Vzz_1e21_V_per_m2": -5.77, "asymmetry": 0.0, "isotope": "69Ga", "quadrupole_coupling_size_MHz": 23.8, "highest_NQR_line_MHz": 11.9}, "Ga2": {"Vzz_1e21_V_per_m2": -7.45, "asymmetry": 0.0, "isotope": "69Ga", "quadrupole_coupling_size_MHz": 30.8, "highest_NQR_line_MHz": 15.4}, "Ga3": {"Vzz_1e21_V_per_m2": -5.63, "asymmetry": 0.0, "isotope": "69Ga", "quadrupole_coupling_size_MHz": 23.3, "highest_NQR_line_MHz": 11.6}, "Al": {"Vzz_1e21_V_per_m2": -1.05, "asymmetry": 0.0, "Vzz_axis": "along c", "isotope": "27Al", "quadrupole_coupling_size_MHz": 3.71, "highest_NQR_line_MHz": 1.11}}}, "structure": {"cell": {"a": 3.056, "c": 21.154}, "sites": [["Ag", "1a", 0, 0, 0], ["Ag", "2c", 0, 0, 0.3009], ["Ga", "2d", "1/3", "2/3", 0.1004], ["Ga", "2d", "1/3", "2/3", 0.4019], ["Ga", "2d", "1/3", "2/3", 0.7996], ["Al", "1b", 0, 0, 0.5]], "relaxed_in": "r²SCAN", "starting_structure": "a calculated one from the Alexandria database"}, "ground_state": {"method": "r²SCAN", "program": "dft", "energy_above_hull_meV_per_atom": 85, "magnetic_order": "none"}, "notes_on_the_results": {"notes": ["By Löwdin's projections, Al's p orbital along the axis of Vzz holds 0.65 electrons, and the two across it 0.61 each on average. These counts move charge from anions to cations, so they compare only between sites with like neighbours, and to about 0.03 electron. In our tests an imbalance of under 0.2 electron followed the gradient poorly.", "At Ag1, Ag2, Ga1, Ga2 and Ga3, a coarser mesh of k-points may change the gradient by up to a quarter, or by 0.04 × 10²¹ V/m² where it is small."]}, "run_times": {"this_property": ["r²SCAN single point with electric field gradients, 2 runs (10 atoms): 10 s (1,296 k-points) and 19 s (2,916 k-points) on 16 vCPUs (AMD EPYC).", "r²SCAN single point (10 atoms, 768 k-points): 24 s on 4 vCPUs (AMD EPYC).", "Together these used 9.3 vCPU-minutes."]}}